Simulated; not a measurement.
{"material": "amorphous SiO₂/largely crystalline HfO₂ with an oxide layer of Tl, at 10.9×10¹⁴ cations/cm²", "family": "thinner and thicker dipole layers between amorphous silica and largely crystalline hafnia", "design": {"dopant": "Tl", "codopant": null, "share": 50, "cations": 12}, "added_cations_1e14_per_cm2": {"Tl": 10.88}, "method": "Learned potentials made this structure. NEP89 quenched the two films, and PET-MAD relaxed them, and then, with every mass set to 25 u, melted the middle of the stack at 5000 K, held it at 3200 K for 4.5 ps, cooled it to 1400 K in 9 ps and then to 100 K, and relaxed it. r²SCAN at 500 eV (PAW, Γ point, dipole correction) then relaxed it for up to 12 steps, towards 0.12 eV/Å. Atoms tagged 0 stayed where the potentials put them, and those tagged 2 moved as one body. The undoped stacks' and crystalline oxides' values were calculated beforehand in the DFT code, with the same PAW files. A threshold shift is the vacuum step of a blank, which is the same stack with a layer of HfO₂, less this stack's. The blank's layer has as many cations as this one. What HSE06 adds to the blank is taken from a blank with eight. No cell was tested for whether bonds still join the silica to the hafnia.", "check_against_measurements": "At this dose the method failed its check. With La, Al and Y, mean shifts from the blank were 0.37 V off, where predicting no shift gives 0.29, though the three came out in the measured order. From the stack with no layer, which wasn't the check's zero, they were 0.20 V off. The measured values were interpolated or scaled from other doses, and the other elements and quantities are unchecked at this one. No measured shift was compared for Tl.", "limits": "There is no silicon channel, gate metal or fixed charge, and the layer was put at the interface by hand. The potentials have no explicit long-range electrostatics. PET-MAD's energies favour large dipoles more than r²SCAN's do, so it probably exaggerates differences between layers. The slab's free faces can set its gap. The melt's height is fixed by an assumed volume for each oxide, which the added thickness mostly repeats.", "note": "This is one small glass. Its step scatters from glass to glass by 0.6 to 1.2 V, depending on the layer, so only the mean of many is a prediction. A state's shares are as the DFT code divides it among the atoms, and another division would give other shares.", "zero_of_the_shifts": "The blank only adds HfO₂ to HfO₂, which should shift nothing, yet its vacuum step lies 0.41 ± 0.05 V from that of the stack with no layer, for an unknown cause. So the zero of these shifts is unsure by about that much, and those from the blank were mostly more negative than the measured ones.", "threshold_shift_of_all_cells_V": {"mean": -1.462, "standard_error": 0.076, "cells": 119, "mean_from_the_stack_with_no_layer": -1.042}, "r2SCAN": {"vacuum_step_hafnia_less_silica_eV": 1.173, "slab_gap_eV": 2.458, "highest_filled_state_shares": {"O": 0.62, "Si": 0.0, "Hf": 0.03, "Tl": 0.34}, "lowest_empty_state_shares": {"O": 0.27, "Si": 0.01, "Hf": 0.03, "Tl": 0.69}, "threshold_shift_V": -2.928, "largest_force_left_eV_per_angstrom": 0.089, "dopants": {"Tl": {"effective_coordination_number": 3.61, "oxygen_bond_angstrom": 2.595, "share_of_its_oxygens_on_Si": 0.61, "share_of_its_oxygens_on_Hf": 0.42}}, "Si_O_Si_bridges": 44, "oxygens_on_one_Si": 8, "O_O_bonds": 0}, "structure_from_the_learned_potentials": {"cell_angstrom": [10.5, 10.5, 30.0], "elements": "O Si O Si O O O O O O Si O Si O O O O Si O Si O O O Si O O Si O O O O Si Si Si O O Si O Si O O O O O O O Si Si Si O Si O Si Si O Si O O O O Si O Si Si O O O O O O Si O O Hf O O Hf Hf Hf Hf O Hf O O Hf O Hf Hf Hf Hf O Hf O O O Hf O O Hf Hf O O O O O O O O O O O Hf Hf O O O O O Hf O Hf Hf O Hf Hf O O O Hf O O O O O O O Hf O O O O O O O Tl Tl O Tl O Tl Tl Tl Tl Tl O Tl O O Tl Tl O Tl", "tags": "011100111010010010100100011001100000111000110001110100000111101111111011211212222112122221111221122112222122121211212221211211122221121111121211111111111111111111", "positions_angstrom": [[3.092, 1.121, 7.461], [0.846, 9.315, 10.105], [5.44, 5.656, 9.515], [6.967, 10.199, 10.628], [2.183, 6.984, 5.669], [3.866, 6.94, 7.71], [1.613, 2.048, 9.617], [10.106, 8.449, 9.459], [10.036, 1.329, 16.096], [9.058, 6.115, 8.379], [0.977, 2.075, 16.004], [5.565, 9.463, 7.302], [1.804, 0.98, 8.426], [0.353, 6.03, 10.347], [3.583, 2.873, 5.647], [0.832, 9.074, 6.308], [9.626, 2.559, 10.266], [8.568, 6.41, 6.868], [1.918, 9.994, 9.091], [7.041, 9.083, 7.864], [3.903, 4.361, 7.944], [1.799, 6.171, 12.574], [1.005, 6.893, 7.981], [4.42, 4.039, 6.429], [9.868, 6.897, 5.979], [7.235, 6.473, 11.302], [4.842, 0.612, 12.68], [9.535, 0.22, 5.3], [8.294, 2.97, 7.929], [3.219, 0.866, 12.436], [5.311, 4.166, 14.59], [8.001, 0.454, 5.833], [0.483, 0.132, 6.035], [3.167, 1.306, 5.856], [6.786, 10.088, 5.095], [8.024, 4.979, 6.246], [6.382, 5.192, 10.769], [1.779, 1.64, 14.579], [2.305, 2.06, 13.121], [7.524, 7.674, 7.11], [7.779, 2.079, 5.654], [0.487, 0.898, 7.481], [6.893, 9.103, 9.438], [1.939, 1.558, 17.225], [7.997, 10.326, 7.362], [5.934, 3.531, 6.636], [3.774, 6.914, 6.066], [8.153, 2.65, 9.572], [4.879, 3.632, 13.178], [0.207, 0.126, 10.876], [7.532, 3.424, 6.578], [9.421, 7.367, 12.59], [3.947, 5.738, 8.817], [5.308, 9.598, 5.705], [4.627, 8.132, 5.354], [0.841, 7.464, 6.457], [4.285, 0.281, 5.288], [5.487, 0.049, 11.244], [7.797, 9.288, 11.696], [7.478, 1.176, 10.012], [0.439, 1.75, 10.754], [4.343, 5.45, 5.602], [10.312, 6.855, 9.082], [7.884, 7.674, 12.307], [7.302, 3.894, 10.237], [1.705, 8.235, 10.969], [5.386, 4.58, 11.909], [2.919, 5.96, 10.037], [0.996, 2.311, 12.154], [1.712, 0.873, 5.223], [1.758, 6.556, 11.051], [5.494, 2.122, 12.814], [3.862, 3.132, 22.899], [6.677, 8.372, 19.705], [0.038, 1.368, 20.98], [9.063, 8.378, 24.853], [6.681, 1.443, 19.45], [10.36, 3.127, 24.481], [2.448, 8.379, 23.38], [5.112, 3.127, 24.483], [6.583, 10.127, 23.091], [9.371, 3.101, 20.782], [5.514, 10.055, 19.173], [9.112, 6.626, 22.895], [9.44, 10.122, 20.729], [9.063, 1.38, 24.853], [10.36, 6.626, 24.481], [10.361, 10.126, 24.482], [7.697, 1.377, 23.377], [1.419, 4.813, 19.722], [0.929, 3.689, 16.016], [4.124, 3.106, 20.785], [5.211, 4.92, 21.035], [9.112, 10.126, 22.896], [3.814, 8.38, 24.856], [6.679, 4.903, 19.699], [2.776, 10.354, 19.188], [3.813, 4.884, 24.857], [2.447, 4.88, 23.381], [3.972, 6.69, 20.77], [8.034, 9.977, 19.23], [1.004, 4.877, 24.903], [3.813, 1.38, 24.856], [9.063, 4.879, 24.854], [1.335, 6.629, 23.092], [5.451, 6.695, 19.105], [9.114, 3.128, 22.895], [6.256, 8.376, 24.901], [10.427, 0.154, 18.798], [6.585, 3.127, 23.092], [2.74, 3.186, 19.307], [5.111, 10.126, 24.482], [8.944, 0.167, 17.38], [2.79, 8.352, 21.23], [6.256, 1.377, 24.904], [0.049, 6.117, 18.975], [1.334, 3.128, 23.094], [1.334, 10.129, 23.093], [7.698, 4.877, 23.378], [7.957, 1.371, 21.12], [2.447, 1.379, 23.382], [9.408, 6.632, 20.701], [7.982, 3.265, 19.307], [7.697, 8.378, 23.378], [4.016, 10.097, 20.747], [2.709, 4.905, 21.305], [5.204, 1.368, 20.915], [3.862, 10.128, 22.898], [5.111, 6.626, 24.481], [6.584, 6.627, 23.091], [3.863, 6.63, 22.897], [7.945, 4.892, 21.263], [0.216, 3.194, 19.159], [1.005, 8.378, 24.905], [7.287, 1.276, 17.459], [2.695, 1.41, 21.222], [1.493, 1.437, 19.426], [7.902, 6.632, 19.311], [10.486, 4.858, 21.17], [1.005, 1.377, 24.905], [3.24, 3.388, 13.062], [6.256, 4.876, 24.903], [7.978, 8.388, 21.267], [5.264, 8.354, 21.075], [10.233, 4.983, 13.18], [7.462, 7.048, 16.03], [8.578, 9.06, 16.374], [1.161, 8.278, 18.38], [10.426, 8.387, 20.539], [3.866, 10.374, 16.973], [7.645, 10.279, 14.279], [7.339, 2.976, 15.493], [4.562, 7.708, 13.599], [0.753, 8.419, 13.691], [6.989, 7.769, 13.646], [9.557, 4.619, 17.238], [2.808, 6.245, 19.118], [5.136, 10.136, 13.88], [4.596, 2.347, 9.873], [4.008, 6.831, 17.165], [5.508, 3.193, 19.153], [3.469, 3.679, 16.795]]}, "structure_after_r2SCAN": {"cell_angstrom": [10.5, 10.5, 30.0], "elements": "O Si O Si O O O O O O Si O Si O O O O Si O Si O O O Si O O Si O O O O Si Si Si O O Si O Si O O O O O O O Si Si Si O Si O Si Si O Si O O O O Si O Si Si O O O O O O Si O O Hf O O Hf Hf Hf Hf O Hf O O Hf O Hf Hf Hf Hf O Hf O O O Hf O O Hf Hf O O O O O O O O O O O Hf Hf O O O O O Hf O Hf Hf O Hf Hf O O O Hf O O O O O O O Hf O O O O O O O Tl Tl O Tl O Tl Tl Tl Tl Tl O Tl O O Tl Tl O Tl", "tags": "011100111010010010100100011001100000111000110001110100000111101111111011211212222112122221111221122112222122121211212221211211122221121111121211111111111111111111", "positions_angstrom": [[3.092, 1.121, 7.461], [0.86, 9.316, 10.118], [5.464, 5.691, 9.474], [7.045, 10.208, 10.602], [2.183, 6.984, 5.669], [3.866, 6.94, 7.71], [1.625, 2.071, 9.586], [10.12, 8.458, 9.45], [10.316, 1.563, 15.904], [9.058, 6.115, 8.379], [1.269, 2.288, 15.81], [5.565, 9.463, 7.302], [1.804, 0.98, 8.426], [0.366, 6.033, 10.351], [3.583, 2.873, 5.647], [0.832, 9.074, 6.308], [9.655, 2.576, 10.259], [8.568, 6.41, 6.868], [1.92, 9.995, 9.083], [7.041, 9.083, 7.864], [3.903, 4.361, 7.944], [1.88, 6.148, 12.577], [1.005, 6.893, 7.981], [4.42, 4.039, 6.429], [9.868, 6.897, 5.979], [7.323, 6.542, 11.213], [4.91, 0.631, 12.577], [9.535, 0.22, 5.3], [8.294, 2.97, 7.929], [3.312, 0.92, 12.23], [5.48, 4.088, 14.495], [8.001, 0.454, 5.833], [0.483, 0.132, 6.035], [3.167, 1.306, 5.856], [6.786, 10.088, 5.095], [8.024, 4.979, 6.246], [6.459, 5.262, 10.709], [2.045, 1.665, 14.449], [2.45, 2.11, 12.977], [7.524, 7.674, 7.11], [7.779, 2.079, 5.654], [0.487, 0.898, 7.481], [6.928, 9.099, 9.428], [2.223, 1.855, 17.05], [7.997, 10.326, 7.362], [5.934, 3.531, 6.636], [3.774, 6.914, 6.066], [8.184, 2.673, 9.571], [5.012, 3.641, 13.07], [0.243, 0.152, 10.87], [7.532, 3.424, 6.578], [9.485, 7.413, 12.596], [3.947, 5.738, 8.817], [5.308, 9.598, 5.705], [4.627, 8.132, 5.354], [0.841, 7.464, 6.457], [4.285, 0.281, 5.288], [5.55, 0.008, 11.175], [7.921, 9.336, 11.643], [7.516, 1.198, 9.982], [0.472, 1.775, 10.743], [4.343, 5.45, 5.602], [10.317, 6.855, 9.097], [7.962, 7.72, 12.274], [7.351, 3.938, 10.187], [1.717, 8.23, 10.964], [5.492, 4.651, 11.858], [2.92, 5.957, 10.026], [1.071, 2.365, 12.11], [1.712, 0.873, 5.223], [1.766, 6.554, 11.07], [5.59, 2.139, 12.615], [4.286, 3.408, 22.665], [7.061, 8.641, 19.494], [0.442, 1.645, 20.754], [9.486, 8.654, 24.619], [7.072, 1.723, 19.237], [10.783, 3.403, 24.247], [2.872, 8.656, 23.146], [5.535, 3.404, 24.249], [7.006, 10.404, 22.857], [9.768, 3.376, 20.559], [5.881, 10.319, 18.942], [9.535, 6.903, 22.661], [9.835, 10.387, 20.506], [9.486, 1.656, 24.619], [10.783, 6.903, 24.247], [10.784, 10.402, 24.248], [8.12, 1.654, 23.144], [1.812, 5.092, 19.508], [1.213, 3.892, 15.636], [4.521, 3.383, 20.559], [5.624, 5.194, 20.8], [9.535, 10.402, 22.662], [4.237, 8.656, 24.622], [7.072, 5.179, 19.472], [3.143, 10.618, 18.951], [4.236, 5.16, 24.623], [2.87, 5.157, 23.148], [4.367, 6.969, 20.545], [8.402, 10.237, 19.003], [1.427, 5.154, 24.669], [4.236, 1.657, 24.622], [9.486, 5.155, 24.62], [1.758, 6.906, 22.858], [5.824, 6.975, 18.868], [9.537, 3.404, 22.661], [6.68, 8.653, 24.667], [10.775, 0.427, 18.566], [7.008, 3.403, 22.858], [3.117, 3.454, 19.097], [5.534, 10.403, 24.248], [9.282, 0.359, 17.168], [3.198, 8.629, 20.978], [6.679, 1.653, 24.67], [0.419, 6.365, 18.749], [1.757, 3.404, 22.86], [1.758, 10.406, 22.859], [8.121, 5.154, 23.144], [8.367, 1.641, 20.876], [2.87, 1.655, 23.148], [9.809, 6.91, 20.474], [8.364, 3.524, 19.07], [8.12, 8.654, 23.144], [4.397, 10.368, 20.518], [3.127, 5.187, 21.065], [5.616, 1.65, 20.674], [4.286, 10.405, 22.664], [5.534, 6.903, 24.247], [7.007, 6.903, 22.857], [4.286, 6.906, 22.663], [8.363, 5.161, 21.011], [0.588, 3.485, 18.915], [1.428, 8.654, 24.671], [7.635, 1.491, 17.208], [3.115, 1.677, 20.985], [1.867, 1.704, 19.2], [8.287, 6.911, 19.08], [10.903, 5.131, 20.958], [1.428, 1.653, 24.671], [3.377, 3.437, 12.881], [6.679, 5.152, 24.669], [8.393, 8.664, 21.028], [5.672, 8.624, 20.863], [10.496, 4.865, 13.454], [7.748, 7.233, 15.934], [8.904, 9.269, 16.096], [1.506, 8.573, 18.084], [10.828, 8.661, 20.279], [4.341, 10.727, 16.822], [7.716, 10.446, 14.194], [7.707, 3.153, 15.361], [4.606, 7.728, 13.495], [0.731, 8.433, 13.835], [7.02, 7.842, 13.568], [9.906, 4.847, 17.104], [3.182, 6.531, 18.885], [5.157, 10.21, 13.821], [4.637, 2.363, 9.91], [4.359, 7.109, 16.977], [5.884, 3.469, 18.898], [3.914, 3.873, 16.659]]}, "run_times": ["melt and quench of 2 cells with the learned potential PET-MAD, 64 runs (162 atoms): 2,665 to 5,609 s each on 4 vCPUs (AMD EPYC, Intel Xeon).", "r²SCAN relaxation, 119 runs (162 atoms): 107 to 829 s each on 16 vCPUs (AMD EPYC, Intel Xeon).", "HSE06 single point, 4 runs (162 atoms): 426 to 900 s each on 16 vCPUs (AMD EPYC, Intel Xeon)."]}